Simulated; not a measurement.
{"formula": "BiGaTi2S6", "space_group": "P2_1/m", "property": "orbital make-up of the electronic states", "method": {"name": "r²SCAN, with Löwdin's projections of the states", "program": "our DFT code", "known_error": "In our tests on 61 crystals, our DFT code and VASP agreed within 0.05 eV on a centre and 1 point on a share nine times in ten, but another choice of orbitals often changes a share by 10 to 60% of itself, and typically moves a centre by 0.1 eV, or by 0.3 for an early metal's d and 0.7 for a metal's p."}, "notes": ["Our DFT code projects the states on free atoms' orbitals, made orthogonal by Löwdin's method, and our own script averages over energy, so counts and shares are approximate.", "A shell's centre is the mean energy of the middle 80% of its filled states, over all its element's atoms, and its marks are the means around their 10% and 90% points. Its count includes its share of the bonds, so a formally empty shell has one too.", "Energies are from the Fermi level, and states are counted down to −17 eV. A shell may have gaps between its marks, so its centre is a mean and needn't be a level. Weight in a distant band can pull a mark far out, and the centre too.", "Densities of states are of both spins, and are converged to about 5%, except beside narrow peaks and in dips. Those at the Fermi level are averaged over about 0.1 eV, so beside a steep edge they take in its tail.", "The rest of the states lies in shells that aren't named, such as most elements' outer s, or in no orbital, as between the atoms. Most metals' empty p shells aren't projected on, so their neighbours' counts and shares take in part of that weight.", "These states are calculated without spin–orbit coupling, which would split Bi 6p.", "The remaining notes are on the crystal's structure and ground state.", "r²SCAN can give a metal moments that are too large, or that the real one lacks, and can choose the wrong order."], "caution": "The crystal's structure or ground state is in some doubt; see the notes after the results.", "structure": {"cell": {"a": 11.09, "b": 3.654, "c": 11.693, "beta": 114.47}, "sites": [["Bi", "2e", 0.0782, 0.25, 0.3639], ["Ga", "2e", 0.6564, 0.25, 0.8929], ["Ti", "2e", 0.2461, 0.25, 0.7699], ["Ti", "2e", 0.4577, 0.25, 0.3755], ["S", "2e", 0.0394, 0.25, 0.8064], ["S", "2e", 0.2509, 0.25, 0.1562], ["S", "2e", 0.4524, 0.25, 0.7212], ["S", "2e", 0.6523, 0.25, 0.0839], ["S", "2e", 0.6541, 0.25, 0.5662], ["S", "2e", 0.8552, 0.25, 0.3943]], "relaxed_in": "r²SCAN", "starting_structure": "a calculated one from the Open Quantum Materials Database"}, "values": {"filled_shells": {"Bi 6s": {"electrons_per_atom": 1.9, "centre_eV": -11.49, "lower_mark_eV": -15.3, "upper_mark_eV": -5.2}, "Bi 6p": {"electrons_per_atom": 2.2, "centre_eV": null, "lower_mark_eV": null, "upper_mark_eV": -2.8}, "Ga 4s": {"electrons_per_atom": 1.0, "centre_eV": -8.88, "lower_mark_eV": -14.7, "upper_mark_eV": -5.1}, "Ga 4p": {"electrons_per_atom": 1.7, "centre_eV": null, "lower_mark_eV": null, "upper_mark_eV": -3.3}, "Ti 3d": {"electrons_per_atom": 2.6, "centre_eV": -2.83, "lower_mark_eV": null, "upper_mark_eV": -0.3}, "S 3p": {"electrons_per_atom": 4.7, "centre_eV": -3.81, "lower_mark_eV": -6.0, "upper_mark_eV": -2.2}}, "states_at_the_fermi_level_per_eV_per_atom": 0.14, "mean_states_per_eV_per_atom_in_ranges_from_the_fermi_level": {"−1.5 to 0 eV": 0.14, "−0.3 to 0 eV": 0.27, "0 to 0.3 eV": 0.13, "0 to 1.5 eV": 0.57}, "shares_at_the_fermi_level_percent": {"Ti 3d": 80, "S 3p": 13, "Bi 6p": 3, "Ga 4p": 1, "the rest": 3}, "states_at_the_fermi_level_per_eV_per_atom_of_its_element": {"Bi 6s": 0.005, "Bi 6p": 0.041, "Ga 4s": 0.006, "Ga 4p": 0.008, "Ti 3d": 0.57, "S 3p": 0.03}}, "ground_state": {"method": "r²SCAN", "program": "our DFT code", "energy_above_hull_meV_per_atom": 64, "magnetic_order": "ferromagnetic", "kind_of_order_is_decided_in_this_method": false}, "notes_on_the_results": {"notes": ["Part of Bi 6p lies far down, among the s bands, which pull its lower mark down to −13.7 eV, and can pull its centre too, which comes out at −5.73 eV, so neither is given as a value.", "Part of Ga 4p lies far down, among the s bands, which pull its lower mark down to −14.0 eV, and can pull its centre too, which comes out at −7.72 eV, so neither is given as a value.", "Part of Ti 3d lies far down, among the s bands, which pull its lower mark down to −7.6 eV, so that isn't given as a value.", "Within 1.5 eV of the Fermi level the density of states, per eV and atom and averaged over about 0.1 eV, is highest (0.95) at +1.10 eV. It stays above half of that from +0.33 to +1.28 eV. Unaveraged, it is under 0.002, as in a gap or a very light band, from about −1.38 to −0.83 eV.", "The remaining notes are on the crystal's structure and ground state.", "The magnetic order is undecided, since the lowest states are too close to rank with confidence.", "The ground state's bands, in r²SCAN, touch or overlap only slightly, and that functional can close a real gap."]}, "run_times": {"this_property": ["Our DFT code, r²SCAN single point with density of states (20 atoms, 160 k-points, 882-point k-mesh for the density of states, spin-polarised): 3.3 min on 16 vCPUs (AMD EPYC)."]}}